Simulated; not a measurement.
{"formula": "Sr2EuFeO5", "space_group": "Fmmm", "property": "effective masses", "method": {"name": "r²SCAN+U without spin–orbit coupling or phonons, as the bare bands' conductivity masses, averaged over each edge's carriers at 300 K", "program": "The DFT code and BoltzTraP2 26.3.1"}, "notes": ["A carrier's mass is the harmonic mean over directions.", "The distance to the next band is the least at one k-point, among the states within 0.1 eV of the edge.", "The masses are averaged over magnetic domains.", "Spin–orbit coupling on its heavy atoms can change the masses markedly.", "The moments are held in their order, which a real crystal may have lost at 300 K. Another order, even of nearly the same energy, can halve or double a heavy mass.", "Values are capped at 50 mₑ. A heavier mass is only rough, and the interpolation's noise can make it far too light.", "These masses can depend strongly on the U, and with the same U two codes differed by a quarter in one of our tests. Real carriers in such a crystal may hop as small polarons, which are left out.", "The remaining notes are on the crystal's structure and ground state.", "r²SCAN puts Eu's filled 4f levels too high, which narrows the gap of a compound of divalent Eu or closes it, and its volume can be 5% too small. It also binds trivalent Eu too weakly, by about 0.6 eV for each Eu atom beyond its usual error, in our test against measurement.", "Beside the open 4f shell of trivalent Ce, Eu or Yb, the gap in r²SCAN+U usually opens at the 4f levels, and was 4 to 8 times too narrow in our tests on five oxides.", "r²SCAN+U can choose the wrong magnetic order, or give one to a crystal that really has none."], "caution": "Some of these results are doubtful; see the notes after them.", "structure": {"cell": {"a": 9.487, "b": 9.523, "c": 11.325}, "sites": [["Sr", "8f", 0.25, 0.25, 0.25], ["Sr", "8g", 0.1709, 0, 0], ["Eu", "8h", 0, 0.3214, 0], ["Fe", "8i", 0, 0, 0.2481], ["O", "8e", 0.25, 0.25, 0], ["O", "16m", 0, 0.1529, 0.1438], ["O", "16n", 0.1432, 0, 0.3584]], "relaxed_in": "r²SCAN+U (U = 2.5 eV on Fe)", "starting_structure": "a calculated one from the Alexandria database"}, "values": {"electron_mass_mₑ": 19, "electron_masses_by_direction_mₑ": {"along a": 12, "along b": 16, "along c": "over 50"}, "electron_density_of_states_mass_mₑ": 12, "effective_density_of_conduction_states_at_300_K_per_cm3": 1e+21, "distance_to_the_next_conduction_band_of_its_spin_eV": 0.08, "hole_mass_mₑ": 2.8, "hole_masses_by_direction_mₑ": {"along a": 2.2, "along c": 3.0, "along b": 3.4}, "hole_density_of_states_mass_mₑ": 2.3, "effective_density_of_valence_states_at_300_K_per_cm3": 8.9e+19, "distance_to_the_next_valence_band_of_its_spin_eV": 0.1}, "ground_state": {"method": "r²SCAN+U", "program": "dft", "energy_above_hull_meV_per_atom": 67, "magnetic_order": "antiferromagnetic"}, "notes_on_the_results": {"notes": ["Electrons: 12.3 mₑ along a, 16.0 along b and 78 along c, with a harmonic mean of 19.2. Their density-of-states mass, with all bands and valleys, is 11.7 mₑ. At the edge's own wavevector, the next band of its spin lies 0.25 eV higher. Among the states within 0.1 eV of the edge, that vertical distance falls to about 0.08 eV.", "The gap of these bands, 0.19 eV, is well under HSE06's, 2.20, but HSE06 can overstate the gaps of such compounds, so either may be the nearer.", "The real crystal may be a metal, without these band edges.", "The magnetic cell is twice as large as the crystal's primitive cell. That folds the bands, so the next band can be the same one, brought from another wavevector.", "The remaining notes are on the crystal's structure and ground state.", "Its Eu has a moment of about 6 μB, which marks it as trivalent, or nearly so. The real trivalent ion has no moment in its ground state, since its orbital moment, which is left out here, cancels its spin. r²SCAN+U also puts its one empty majority-spin 4f level at or just above the Fermi level, which closes any real gap or makes it far too narrow.", "In its magnetic order, a distortion strains the crystal by up to 0.2% and shifts atoms by up to 0.07 Å, which is averaged out in the structure that is given."], "on_the_method": {"known_error": "We have no test on magnets or on bands as narrow as its electrons', whose masses depend strongly on the functional and the U, and whose real carriers often hop as small polarons."}}, "run_times": {"this_property": ["r²SCAN+U single point with band energies, 8 runs (36 atoms, 256 k-points, spin-polarised): from 3.2 min (bands at 1 k-point) to 9.9 min (bands at 282 k-points) on 16 vCPUs (Intel Xeon), summing to 52 min.", "BoltzTraP2, band interpolation and Boltzmann transport (36 atoms, 20 bands, 406 irreducible k-points): 7 s on 4 vCPUs (AMD EPYC).", "Together these used 14 vCPU-hours."]}}